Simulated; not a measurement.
{"step": "H2O2* → 2 OH*", "covered_by": "CH2CHCHCH2*, 2 in the cell, or 1.8 a nm²", "face": "Mo(110)", "about": "Part of a network of reactions for the thermal atomic layer deposition of Mo on itself. The slab was cut from the crystal at rev-vdW-DF2's lattice (a = 3.149 Å), and is 6.7 Å thick, with its lowest 50% of atoms held. In rev-vdW-DF2's tests of this slab with Cl, CO and an adatom, a finer k-mesh than the energies' moved an energy of adsorption by up to 0.03 eV (1.5%), a wider cell (where the site was the same) by 0.02 eV (0.8%), and more held layers by 0.02 eV (0.9%), where the percentages are of those energies' mean size. ", "method": "Plane-wave PAW DFT in our DFT code. rev-vdW-DF2 made the structures and vibrations, from starts that learned potentials proposed, and r²SCAN+rVV10, optB88-vdW and RPBE are single points on those structures. optB88-vdW is close kin to rev-vdW-DF2, so their agreement shows little. RPBE has no dispersion, so it binds large fragments too weakly, to the slab and to each other. A star marks what is adsorbed. Energies are electronic, with no zero-point energy unless they say so. PET-MAD ran with D3 dispersion. The slab is Mo64, with its lowest 32 atoms held, in a cell of 1.12 nm² by 22.5 Å, with a dipole correction. Its k-mesh is 2×2 shifted for structures and 3×3 for energies, which are extrapolated from a Gaussian smearing of 0.2 eV. Each energy had a search for lower electronic states. rev-vdW-DF2's also tested for a magnet, and the other methods have spin only where it found one. In a bond or a structure the slab's atoms are marked (s) and the layer's (l), and z is from the slab's highest atom under the layer alone. Atoms count as bonded within 1.22 times the sum of their covalent radii plus 0.1 Å, and hollows of different stacking aren't told apart. Wavenumbers are with the slab held still, so by the reduced mass the stretch of a bond to one of its atoms is too low, by up to about half where that atom is much the lighter. The layer is held still too, so the stretch of a heavy atom's bond to one of its light atoms can be several times too low. The layer's copies are spectators, and whatever the equation names is added to them. Every structure has that same count, which stay whole on the slab but are arranged anew, and its energy is taken against the layer alone, as its own search arranged it, which needn't be the lowest way. What is added can squeeze the spectators into the rest of a small cell, which can cost more than on a wide face at this coverage. Only a metal atom that is added, bare or in a complex, may bond to spectators, and not if one of its ligands is their like. Any other bond to one counts as another species, and so as another step. Whether such a layer would form, or last at a process's temperature, isn't tested here. Each reactant and product is at its lowest found, in a cell of its own with the whole layer.", "the_layer_alone_in_rev-vdW-DF2": {"copies_by_their_bonds": {"C to 2 Mo (×4); H to 1 Mo": 1, "C to 1 Mo; C to 2 Mo (×2); C to 3 Mo; H to 1 Mo (×2)": 1}}, "search": "The learned potential PET-MAD began 18 scans and 40 guesses with the bonds half made, tried tops in 112 further arrangements of the spectators, and refined the lowest. DFT tried 3 of its lowest paths, and a lower one may exist. Moves between sites, of the spectators too, are taken to be faster than the step.", "known_errors": ["Against 15 barriers of small molecules on Ru, Rh, Ir and NiAl, derived from measurements (three are those of functionals that match molecular beams, one of them RPBE), the mean absolute error was 0.41 eV (46% of the mean size) in rev-vdW-DF2, 0.50 (55%) in r²SCAN+rVV10, 0.35 (39%) in optB88-vdW and 0.16 (18%) in RPBE. On average rev-vdW-DF2 put the 7 from the gas 0.56 eV (77%) too low, the 5 splittings on the surface 0.29 eV (31%) too low and the 3 recombinations 0.28 eV (22%) too high. In rev-vdW-DF2, 29 differences between them of over 0.2 eV (0.87 on average) were 58% off, and 86% had the right sign. So rev-vdW-DF2 missed our pass mark (0.2 eV and 25%, with differences under 50% off and 85% right in sign). RPBE met it. Trends between faces are barely tested. No measured case had a halogen, a precursor or a large ligand, or was on Mo or a silicide.", "That check is of clean faces. Among spectators only two values were checked, water's binding among O on Ru and CO's barrier to burning among O on Rh (with 0.44 of a layer, against the measured 0.5), and the mean absolute error was 0.18 eV (20% of the mean size) in rev-vdW-DF2, 0.33 (37%) in r²SCAN+rVV10, 0.18 (21%) in optB88-vdW and 0.27 (30%) in RPBE. These are too few for a pass.", "A lower arrangement may exist. A fragment that is no step's reactant has seldom had such a start.", "Of 161 random states and tops on covered faces, a search twice as long from another seed found one lower by over 0.1 eV for 29 (18%), by 1.12 eV at most, and only a higher one for 25. It found one for 1 of the 2 that had none.", "In 14 random cases with no spin in the narrower cells, VASP's r²SCAN+rVV10 gave the saddles' heights over their two ends within 0.008 eV of this program's on average (1.0% of their mean size), and 0.04 eV at worst."], "outcome": "On the lowest proposed path DFT found no saddle, and its start relaxed straight to the products. The top is no stationary point: DFT relaxed it with its reacting coordinates held where PET-MAD's path was highest, and with springs on any other bond within the adsorbate that was about to part.", "top_above_the_free_molecule_eV": {"covered": {"r²SCAN+rVV10": -0.9, "optB88-vdW": -0.86, "RPBE": -0.15, "signs": "agree"}}, "top_above_the_products_eV": {"covered": {"r²SCAN+rVV10": 5.71, "optB88-vdW": 5.25, "RPBE": 4.78}}, "rates": {"about": "By transition-state theory, at kT/h over the highest in free energy of the top and the two sides, with no tunnelling, diffusion or count of equivalent paths. Where two fragments meet, a constant is per site, and is to be multiplied by both coverages. The adsorbate's atoms vibrate harmonically on a rigid slab, with imaginary modes and those under 50 cm⁻¹ raised to that, which understates the entropy of what is loosely bound. They leave out the layer's own vibrations and the entropy of its arrangements. The reactants apart have no energy here, so no rise to them is counted.", "°C": [200, 300, 400], "backward": {"rev-vdW-DF2_zero_point_change_to_the_top_eV": -0.04, "rev-vdW-DF2_prefactor_over_the_top_at_300_°C_per_s": "1.9e+14", "log10_rate_constant_per_s": {"rev-vdW-DF2": [-41.1, -31.4, -24.6], "r²SCAN+rVV10": [-46.2, -35.6, -28.1], "optB88-vdW": [-41.3, -31.5, -24.7], "RPBE": [-36.2, -27.4, -21.1], "range": [10.0, 8.2, 7.0], "range_without_RPBE": [5.1, 4.2, 3.5]}}}, "in_rev-vdW-DF2": {"apart": {"OH*": "O to 3 Mo"}, "along_the_path": {"top": {"eV_against_the_top_on_the_structures_mesh": 0.0, "parting_O1–O3_Å": 1.58, "bonded": "O to 1 Mo"}, "after": {"eV_against_the_top_on_the_structures_mesh": -4.27, "parting_O1–O3_Å": 2.49, "bonded": "O to 2 Mo (×2)"}}, "at_the_top": {"bonds_to_the_slab_Å": {"O1–Mo(s)": [2.17]}, "own_bonds_Å": {"O1–H2": 0.99, "O1–O3": 1.58, "O3–H4": 0.99}, "bader_charge_e": -0.3, "bader_charges_e": {"O1": -0.74, "H2": 0.55, "O3": -0.62, "H4": 0.5}, "work_function_eV": {"the_layer_alone": 3.87, "with_it": 4.22}, "wavenumbers_cm-1": "355i 48i 64 138 148 356 388 639 993 1194 3267 3383", "to_the_nearest_spectators_Å": ["H2–C(l) 2.23", "O1–H(l) 2.38"], "structure_Å": "O1 0.00 0.00 2.07; H2 -0.65 -0.76 2.07; O3 -0.69 1.01 3.08; H4 -1.20 1.51 2.40; Mo(s) -0.01 0.44 -0.05; C(l) -2.26 -2.29 2.14; H(l) 1.95 -1.31 2.47"}}, "notes": ["H2O2* has no energy on this layer, as no state was found in which both stay whole, with no bond between them that would count as another species.", "On the clean face's lowest proposed path DFT found no saddle, as it only falls towards the products, so there is no top to compare."], "run_times": ["a search for a fragment's layers with the learned potential PET-MAD (114 atoms): 840 s on 16 vCPUs (AMD EPYC).", "anneals by molecular dynamics, and relaxations with a learned potential, and not DFT (84 atoms): 120 s on one shared H100.", "relaxations with a learned potential, and not DFT (84 atoms): 2 s on one shared H100.", "rev-vdW-DF2 relaxation of a slab in our DFT code, 4 runs (84 atoms): 75 to 103 s each on 16 vCPUs (AMD EPYC).", "rev-vdW-DF2 single point on a slab in our DFT code, with a search for lower electronic states, 4 runs (84 to 88 atoms): 33 to 390 s each on 16 vCPUs (AMD EPYC).", "a search for a fragment's poses with the learned potential PET-MAD (68 atoms): 184 s on 16 vCPUs (AMD EPYC).", "a search for a step's saddles with the learned potential PET-MAD, 2 runs (68 to 88 atoms): 1,195 to 2,020 s each on 16 vCPUs (AMD EPYC).", "a search for a fragment's poses among spectators with the learned potential PET-MAD (88 atoms): 635 s on 16 vCPUs (Intel Xeon).", "rev-vdW-DF2 search for a saddle and its ends in our DFT code, with the learned potential PET-MAD choosing the steps (88 atoms): 3,293 s on 16 vCPUs (Intel Xeon).", "r²SCAN+rVV10 single point on a slab in our DFT code, with a search for lower electronic states, 2 runs (84 to 88 atoms): 206 to 321 s each on 16 vCPUs (AMD EPYC, Intel Xeon).", "optB88-vdW single point on a slab in our DFT code, with a search for lower electronic states, 2 runs (84 to 88 atoms): 60 to 70 s each on 16 vCPUs (AMD EPYC).", "RPBE single point on a slab in our DFT code, with a search for lower electronic states, 2 runs (84 to 88 atoms): 57 to 68 s each on 16 vCPUs (AMD EPYC, Intel Xeon).", "rev-vdW-DF2 force constants of an adsorbate by finite differences in our DFT code (88 atoms): 395 s on 16 vCPUs (AMD EPYC)."]}